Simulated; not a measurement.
{"formula": "Li8SiO6", "space_group": "P6_3cm", "property": "refractive index and optical absorption", "method": {"name": "r²SCAN by independent particles, moved to HSE06's gap, without excitons, local fields, phonons or spin–orbit coupling", "program": "dft", "known_error": "In our tests on 54 crystals with direct gaps over 1.2 eV, it missed the refractive index measured below the gap by 3% on average, while Abbe numbers were about a quarter too high, and absorption near the edge was often only half the measured."}, "notes": ["The onsets share the error of HSE06's gap. In our tests on 19 crystals other than halides to which it gave over 6 eV, HSE06 missed the measured gap, mostly an edge of absorption, by 0.65 eV on average, and was usually too narrow.", "The remaining notes are on the crystal's structure and ground state.", "The gap in r²SCAN is typically 20 to 30% too narrow, by our tests."], "values": {"refractive_index_at_long_wavelengths": 1.59, "electronic_permittivity": 2.53, "refractive_index_at_589_nm": 1.6, "refractive_index_at_589_nm_by_polarisation": {"across c": 1.6, "along c": 1.61}, "birefringence_at_long_wavelengths": 0.01, "birefringence_at_589_nm": 0.011, "abbe_number": 61, "onset_of_direct_absorption_at_1_per_μm_eV": 6.52, "onset_above_band_gap_eV": 0.06, "onset_of_direct_absorption_at_10_per_μm_eV": 7.8, "direct_absorption_at_589_nm_per_μm": 0, "efficiency_of_an_ideal_solar_cell_0.5_μm_thick_by_direct_absorption_percent": 0.0}, "structure": {"cell": {"a": 5.389, "c": 10.572}, "sites": [["Li", "4b", "1/3", "2/3", 0], ["Li", "6c", 0.3087, 0, 0.1416], ["Li", "6c", 0.3931, 0, 0.7822], ["Si", "2a", 0, 0, 0.4122], ["O", "2a", 0, 0, 0.2545], ["O", "4b", "1/3", "2/3", 0.1921], ["O", "6c", 0.2887, 0, 0.9587]], "relaxed_in": "r²SCAN", "starting_structure": "a measured one from the Crystallography Open Database"}, "ground_state": {"method": "r²SCAN", "program": "dft", "energy_above_hull_meV_per_atom": 0, "magnetic_order": "none"}, "notes_on_the_results": {"notes": ["Every transition is moved up by 1.06 eV, which makes the least direct gap 6.46 eV, as in HSE06. That is also its band gap.", "The transition across r²SCAN's least direct gap, at Γ, is allowed: its Kane energy 2|p|²/m is 1.18 eV, as a mean over polarisations (1.8 across c and 0.00 along c). That is summed over the 2 transitions within about 0.03 eV of the lowest.", "Some polarisation reaches 1 per μm at 6.49 eV, and at 6.88 eV all of them do, a spread of 0.39 eV. By axis, it is first reached at 6.49 eV across c and 6.88 eV along c.", "Up to 13 eV, the mean ε₂, smoothed, has peaks of 2.8 at 9.5 eV and 3.4 at 10.4 eV."]}, "run_times": {"this_property": ["HSE06 single point with band energies (30 atoms, 32 k-points, bands at 2 k-points): 26 s on 16 vCPUs (AMD EPYC).", "r²SCAN single point with independent-particle optics, 2 runs (30 atoms, 81 k-points): 19 s (1 k-point for the optics, 48 empty bands) and 4.8 min (69 empty bands) on 4 vCPUs (AMD EPYC).", "Together these used 27 vCPU-minutes."]}}